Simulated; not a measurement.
{"formula": "EuB8O11(OH)4", "space_group": "P2_1", "property": "relaxed structure and formation energy", "method": {"name": "r²SCAN", "program": "dft", "known_error": "On oxides and halides in our tests, it missed measured formation enthalpies by 0.07 eV per atom and volumes by 1% on average. Its competing phases and elements may have used any of our builds. Put on one zero, their energies agreed within 0.13 meV per atom in nine of ten, but about one magnetic run in fifty ended in another state."}, "notes": ["A learned potential took the relaxation's first steps, and DFT finished it. No distortion of lower symmetry was looked for, except any that an order of spins or orbitals brings, so the crystal may be unstable against one.", "The hull is built from a list of measured and predicted phases of these elements, in the same method. Most of those were relaxed by a learned potential and then loosely by DFT, which in a few left the potential's cell as it was.", "A label such as H1 counts that element's sites, in the structure's order.", "Our list of phases has no other structure of this formula, so none was compared.", "r²SCAN can make the volume of a compound of divalent Eu 5% too small.", "r²SCAN can choose the wrong magnetic order, or give one to a crystal that really has none."], "caution": "Some of these results are doubtful; see the notes after them.", "structure": {"cell": {"a": 7.615, "b": 8.199, "c": 9.896, "beta": 108.17}, "sites": [["Eu", "2a", 0.1207, 0.0081, 0.2816], ["H", "2a", 0.3148, 0.4658, 0.9015], ["H", "2a", 0.3879, 0.9906, 0.108], ["H", "2a", 0.3909, 0.9277, 0.5756], ["H", "2a", 0.3617, 0.4567, 0.1764], ["B", "2a", 0.0084, 0.6738, 0.4838], ["B", "2a", 0.0357, 0.6632, 0.022], ["B", "2a", 0.1047, 0.9147, 0.9078], ["B", "2a", 0.1073, 0.9139, 0.6479], ["B", "2a", 0.1173, 0.6151, 0.2811], ["B", "2a", 0.3992, 0.9129, 0.8522], ["B", "2a", 0.385, 0.5049, 0.7255], ["B", "2a", 0.3915, 0.5011, 0.4745], ["O", "2a", 0.0096, 0.7615, 0.6011], ["O", "2a", 0.0354, 0.9879, 0.7606], ["O", "2a", 0.0329, 0.7507, 0.9044], ["O", "2a", 0.0478, 0.0141, 0.0069], ["O", "2a", 0.0823, 0.0277, 0.5317], ["O", "2a", 0.0828, 0.7275, 0.3832], ["O", "2a", 0.1144, 0.7141, 0.1584], ["O", "2a", 0.2611, 0.4744, 0.7983], ["O", "2a", 0.3074, 0.9163, 0.9503], ["O", "2a", 0.3075, 0.8878, 0.7117], ["O", "2a", 0.2947, 0.5316, 0.3362], ["O", "2a", 0.3119, 0.5188, 0.5808], ["O", "2a", 0.4297, 0.947, 0.4905], ["O", "2a", 0.4292, 0.0223, 0.2103], ["O", "2a", 0.4131, 0.4373, 0.099]], "relaxed_in": "r²SCAN", "before_relaxation": {"source": "a guess, made by putting other elements into another crystal's structure, and relaxing or resizing it with learned potentials", "space_group": "P2_1", "cell": {"a": 7.639, "b": 8.44, "c": 9.894, "beta": 108.05}, "sites": [["Eu", "2a", 0.1059, 0, 0.2785], ["H", "2a", 0.3319, 0.4729, 0.9051], ["H", "2a", 0.368, 0.9756, 0.1024], ["H", "2a", 0.3699, 0.9558, 0.576], ["H", "2a", 0.3796, 0.4675, 0.1756], ["B", "2a", 0.0173, 0.6672, 0.4876], ["B", "2a", 0.0367, 0.6593, 0.0218], ["B", "2a", 0.0819, 0.9093, 0.9028], ["B", "2a", 0.0884, 0.9103, 0.6427], ["B", "2a", 0.1272, 0.6176, 0.2833], ["B", "2a", 0.3789, 0.9193, 0.8484], ["B", "2a", 0.406, 0.5115, 0.7299], ["B", "2a", 0.4128, 0.5254, 0.478], ["O", "2a", 0.0079, 0.754, 0.6016], ["O", "2a", 0.0091, 0.9791, 0.754], ["O", "2a", 0.0172, 0.7471, 0.9021], ["O", "2a", 0.0229, 0.0055, 0.0024], ["O", "2a", 0.0516, 0.0162, 0.5215], ["O", "2a", 0.08, 0.7254, 0.3822], ["O", "2a", 0.1101, 0.7141, 0.157], ["O", "2a", 0.2794, 0.4876, 0.8019], ["O", "2a", 0.2843, 0.9148, 0.9448], ["O", "2a", 0.29, 0.9009, 0.7067], ["O", "2a", 0.3125, 0.5529, 0.3403], ["O", "2a", 0.3366, 0.5384, 0.5867], ["O", "2a", 0.4056, 0.9803, 0.4898], ["O", "2a", 0.4077, 0.0098, 0.2046], ["O", "2a", 0.4341, 0.445, 0.1002]]}}, "values": {"formation_energy_eV_per_atom": -2.361, "energy_above_hull_meV_per_atom": 0, "cohesive_energy_eV_per_atom": 6.06, "band_gap_eV": 0.88, "gap_is_direct": true, "least_direct_gap_eV": 0.88, "density_g_per_cm3": 2.73, "volume_Å3_per_atom": 10.48, "magnetic_order": "ferromagnetic", "kind_of_order_is_decided_in_this_method": false, "net_moment_μB_per_formula_unit": 7.0, "dimensions_of_bonding": 3, "is_polar": true, "nearest_neighbours_Å": {"H–O": 0.98, "B–O": 1.36, "Eu–O": 2.56}, "neighbours": {"Eu": "9 O at 2.56 to 2.78 Å", "H1 and H4": "1 O at 0.98 Å, facing 1 O at 1.88 to 1.91 Å (O–H···O 168 to 177°)", "H2 and H3": "1 O at 0.99 to 1.00 Å, facing 1 O at 1.61 to 1.69 Å (O–H···O 171 to 175°)", "B1, B2, B6, B7 and B8": "3 O at 1.36 to 1.38 Å", "B3, B4 and B5": "4 O at 1.44 to 1.52 Å", "O1, O3, O4, O5, O6 and O7": "2 B at 1.36 to 1.46 Å (121 to 126° apart) and 1 Eu at 2.56 to 2.72 Å", "O2": "3 B (2 at 1.51 and 1 at 1.52 Å)", "O8, O13 and O14": "1 H at 0.98 to 1.00 Å, 1 B at 1.37 to 1.38 Å and 1 Eu at 2.65 to 2.78 Å", "O9, O10, O11 and O12": "2 B at 1.36 to 1.47 Å (122 to 131° apart)", "O15": "1 H at 0.98 Å and 1 B at 1.37 Å"}, "shortest_distances_of_other_pairs_Å": {"Eu–B": 3.1}, "lowest_mixture_of_other_formulas": [{"formula": "HBO2", "space_group": "P2_1/c", "share_of_atoms": 0.571, "formation_energy_eV_per_atom": -2.009, "structure_is_from": "the Materials Project"}, {"formula": "EuB4O7", "space_group": "Pmn2_1", "share_of_atoms": 0.429, "formation_energy_eV_per_atom": -2.792, "structure_is_from": "the Materials Project"}], "energy_above_that_mixture_meV_per_atom": -16}, "notes_on_the_results": {"notes": ["The lowest orders that were compared lie within 1 meV per magnetic atom of each other, so in this method the crystal would order only below about 10 K, if at all, unless other pairs of spins couple more strongly.", "Through its 9 O, Eu shares edges with 3 B, and corners with 9 B. Through its 3 to 4 O, each B shares an edge with 0 to 1 Eu, and corners with 0 to 2 Eu and 1 to 5 B (B–O–B 117 to 131°).", "The formation energy is relative to distorted bcc Eu (antiferromagnetic in r²SCAN), H₂ molecules, α-rhombohedral B and O₂ molecules.", "The relaxed crystal is itself among the listed phases, one built by analogy with a form of CaH₄B₈O₁₅.", "The magnetic order is undecided, since the lowest states are too close to rank with confidence.", "The band gap is direct, at Γ. Both edges of the gap belong to the majority spin. The valence bands are as high at the zone-boundary point k = (0.5, 0, 0), to within 0.01 eV. r²SCAN puts europium's filled 4f states too high, so the real gap may be much wider than r²SCAN's. Here k is in the reciprocal axes of the conventional cell."]}, "run_times": {"relaxation_and_ground_state": ["The learned potential PET-OMat, first guess at the structure, which DFT may not use (56 atoms): 28 s on 4 vCPUs (Intel Xeon).", "r²SCAN single point, 15 runs (spin-polarised): from 22 s (112 atoms, 12 k-points, light settings) to 3.0 min (56 atoms, 72 k-points) on 16 vCPUs, summing to 15 min.", "r²SCAN relaxation (56 atoms, 30 k-points, spin-polarised, 8 steps): 54 s on 16 vCPUs (AMD EPYC).", "r²SCAN single point with band energies, 2 runs (56 atoms, 72 k-points, spin-polarised): 2.0 min (bands at 20 k-points) and 3.5 min (bands at 99 k-points) on 16 vCPUs (Intel Xeon).", "Together these used 5.7 vCPU-hours."]}}